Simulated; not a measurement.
{"formula": "CoSO4", "space_group": "P3_121", "property": "band gap and magnetic moments under pressure", "method": {"name": "r²SCAN+U (U = 2.3 eV on Co), from cells of slightly less and more volume with the shape and atoms relaxed, at 0 K", "program": "dft", "known_error": "In our tests of r²SCAN on nine mostly stiff crystals without moments, the gap's dE/d ln V was on average 1.0 eV from the measured one and its dE/dP 7 meV per GPa, though a soft crystal's error per GPa can be many times that, and those tests say nothing of a magnet's slopes."}, "notes": ["The remaining notes are on the crystal's structure and ground state.", "In our tests on oxides, the gap in r²SCAN with a U missed measured ones by 0.5 eV on average, and was about as often too wide as too narrow.", "r²SCAN+U can choose the wrong magnetic order, or give one to a crystal that really has none."], "caution": "Some of these results are doubtful; see the notes after them.", "structure": {"cell": {"a": 4.879, "c": 11.536}, "sites": [["Co", "3a", 0.4641, 0, "1/3"], ["S", "3b", 0.4556, 0, "5/6"], ["O", "6c", 0.062, 0.6592, 0.2694], ["O", "6c", 0.1406, 0.7233, 0.8079]], "relaxed_in": "r²SCAN+U (U = 2.3 eV on Co)", "starting_structure": "a calculated one from the Alexandria database"}, "values": {"gap_slope_with_pressure_meV_per_GPa": 8.7, "gap_slope_with_log_volume_eV": -0.24, "least_direct_gap_slope_with_log_volume_eV": -0.41, "log_moment_slope_with_log_volume": 0.02, "hydrostatic_bulk_modulus_GPa": 27.5}, "ground_state": {"method": "r²SCAN+U", "program": "dft", "energy_above_hull_meV_per_atom": 42, "band_gap_eV": 4.0, "magnetic_order": "antiferromagnetic"}, "notes_on_the_results": {"notes": ["With 2% less and more volume (steps of 0.02 in ln V), and the shape and atoms relaxed, in the same magnetic order, the pressure changes by +0.58 and −0.52 GPa, which is a bulk modulus of 27.5 GPa. Each 1% of volume changes a by 0.44% and c by 0.12%.", "The r²SCAN+U gap changes by +4 meV when squeezed and by −5 meV when stretched, so dE/d ln V is −0.24 eV and dE/dP is 8.7 meV per GPa.", "The least direct gap changes by +8 meV when squeezed and by −8 meV when stretched, so its dE/d ln V is −0.41 eV and its dE/dP is 15.1 meV per GPa.", "The integral of the spin density's size, which is 0.50 μB per atom, changes by −0.03% when squeezed and by +0.03% when stretched, so d ln m/d ln V is 0.02.", "A slope of under 1 eV in the volume is within the method's error, so even its sign is unsure.", "The remaining notes are on the crystal's structure and ground state.", "The crystal lies 42 meV per atom above another structure of this formula, one from the Materials Project in space group Cmcm."]}, "run_times": {"this_property": ["r²SCAN+U relaxation in a fixed cell, 7 runs (36 atoms, 96 k-points, spin-polarised): from 63 s (2 steps) to 3.5 min (6 steps) on 16 vCPUs (Intel Xeon), summing to 19 min.", "r²SCAN+U single point with band energies, 3 runs (36 atoms, 96 k-points, bands at 26 k-points, spin-polarised): 72 to 92 s each on 16 vCPUs (Intel Xeon), summing to 4.1 min.", "Together these used 6.1 vCPU-hours."]}}